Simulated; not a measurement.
{"formula": "InGaN2", "space_group": "I-42d", "property": "surface energy and band edges", "of": {"face": "(0 0 1)", "termination": "half a plane of N, with InGa at 1.17 Å beneath it as cut"}, "method": {"name": "r²SCAN on a slab, with HSE06 for the band edges that are marked so", "program": "dft", "known_error": "In our tests on ten faces, ionisation energies were on average 0.4 eV off in HSE06 and 0.8 in r²SCAN, and up to 1.1 and 1.7 too low (MgO), and seven faces' affinities 0.3 and 0.4 eV off on average, and up to 0.9 and 1.2; the surface energy is untested."}, "notes": ["The band edges are the crystal's own, and leave out the face's states in the gap.", "The cut leaves half of one plane on each side, and a face that ends in a whole plane can have very different values.", "The cut breaks 8.8 Ga–N (1.96 Å) and 8.8 In–N (2.16 Å) bonds per nm², for the two new faces together.", "The slab is bare and stoichiometric. A learned potential (PET-OMat) chose its cut and starting positions, from which r²SCAN relaxed it, with its middle held. A reconstruction may have been missed."], "caution": "Some of these results are doubtful; see the notes after them.", "structure": {"cell": {"a": 4.771, "c": 9.364}, "sites": [["In", "4a", 0, 0, 0], ["Ga", "4b", 0, 0, 0.5], ["N", "8d", 0.2863, 0.25, 0.125]], "relaxed_in": "r²SCAN", "starting_structure": "a calculated one from the Alexandria database", "slab": {"atoms": 80, "thickness_A": 23.4, "surface_cell": {"a": 6.75, "b": 6.75, "gamma": 90.0}}}, "values": {"surface_energy_J_per_m2": 2.67, "ionisation_energy_eV": 6.1, "electron_affinity_eV": 5.33, "ionisation_energy_hse06_eV": 6.52, "electron_affinity_hse06_eV": 5.03, "gap_at_face_eV": 0.3, "filled_surface_states_above_valence_top_eV": 0.3, "empty_surface_states_below_conduction_bottom_eV": 0.17, "tensile_surface_stress_averaged_over_directions_N_per_m": 2.3, "outer_atoms_move_out_from_slab_middle_A": {"N": {"least": -0.15, "greatest": -0.04}}}, "ground_state": {"method": "r²SCAN", "program": "dft", "energy_above_hull_meV_per_atom": 33, "magnetic_order": "none"}, "notes_on_the_results": {"notes": ["Relaxing doubles the face's cell.", "Another cut of this face, which the learned potential puts about as low or lower, wasn't calculated to the end or failed a check.", "The remaining notes are on the crystal's structure and ground state.", "At its size, the gap in r²SCAN is typically 20 to 40% too narrow, by our tests, and can be under half the real one."]}, "run_times": {"this_property": ["The learned potential PET-OMat, first guess at the structure, which DFT may not use (8 atoms): 10 s on 4 vCPUs (AMD EPYC).", "The learned potential PET-OMat, screening and relaxations of candidate slabs, 4 runs (at most 128 atoms): from 49 s (1 face) to 5.5 min (13 faces) on 16 vCPUs (AMD EPYC), summing to 8.2 min.", "r²SCAN relaxation in a fixed cell, 8 runs (cell with vacuum): from 29 s (32 atoms, 16 k-points, 5 steps) to 1.9 min (48 atoms, 15 k-points, 17 steps) on 16 vCPUs (AMD EPYC), summing to 8.4 min.", "r²SCAN single point, 19 runs: from 14 s (48 atoms, 6 k-points, cell with vacuum) to 7.9 min (80 atoms, 70 k-points, cell with vacuum) on 16 vCPUs (AMD EPYC), summing to 25 min.", "r²SCAN single point, 8 runs: from 5 s (8 atoms, 250 k-points) to 60 s (8 atoms, 1,920 k-points) on 4 vCPUs (AMD EPYC), summing to 3.1 min.", "r²SCAN single point with band energies, 4 runs (cell with vacuum): from 70 s (48 atoms, 25 k-points, bands at 38 k-points) to 2.7 min (80 atoms, 20 k-points, bands at 29 k-points) on 16 vCPUs (AMD EPYC), summing to 7.5 min.", "r²SCAN single point with band energies, 2 runs (8 atoms, bands at 1 k-point): 5 s (6×6×6 k-mesh) and 6 s (147 k-points) on 4 vCPUs (AMD EPYC).", "HSE06 single point (8 atoms, 147 k-points): 29 s on 16 vCPUs (Intel Xeon).", "HSE06 single point, 4 runs (cell with vacuum): from 3.8 min (32 atoms, 9 k-points) to 27 min (48 atoms, 8 k-points) on 16 vCPUs (AMD EPYC), summing to 61 min.", "Together these used 30 vCPU-hours.", "These runs were for 6 cuts of its faces together."]}}